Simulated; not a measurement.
{"reaction": "Al(NMe2)3 + HF → AlF(NMe2)2 + HNMe2", "what": "Exchange of NMe2 in tris(dimethylamido)aluminium with HF, in the gas", "ligands": {"NMe2": "dimethylamido"}, "about": "Each species is calculated as one uncharged molecule in vacuum, in its lowest form found, whatever its form in a real solid, liquid or vapour. Molecules are chosen to fill series, and some have never been made.", "series": ["Exchange of NMe2 in M(NMe2)3 with HF, in the gas", "Exchange of X in AlX3 with HF, in the gas", "Exchange of NMe2 in Al(NMe2)3 with a co-reactant, in the gas"], "method": {"program": "The DFT code, in Gaussian basis sets, with all electrons and scalar relativity (X2C).", "structures": "Shapes, conformers and spins were searched with the learned potential OrbMol-v2. The lowest few of each spin were then relaxed in PBE0-D3(BJ), which also gave the harmonic vibrations. That used x2c-TZVPPall on C and H, and the energies' basis on other atoms.", "energies": "Single points on those structures, each with a search for lower electronic states, in x2c-TZVPPall (quadruple zeta from K on) with added diffuse functions, and with no counterpoise correction. Open shells are unrestricted, and so is a singlet where that lowers it. Each species has the spin that is lowest in ωB97M-V, which is the main method. ωB97M(2) is a double hybrid.", "CCSD(T)": "On restricted Hartree–Fock orbitals, in x2c-TZVPPall, plus MP2's change on going to x2c-QZVPPall with added diffuse functions. Hf to Hg instead have cc-pwCVTZ-PP and cc-pwCVQZ-PP, with core potentials. The valence is correlated, with any shells just under it, and the rest is frozen. It isn't extrapolated to a complete basis.", "thermal_terms": "An ideal gas at 1 bar, of rigid rotors with PBE0-D3(BJ)'s unscaled harmonic vibrations. The entropy of modes under about 100 cm⁻¹ is damped by Grimme's formula. Only one conformer counts, so entropies and free energies of floppy molecules are rough. All the methods share these terms, and the spin–orbit shift.", "charges_and_bond_orders": "Intrinsic charges and spin populations come from the DFT code's own form of intrinsic atomic orbitals, and bond orders are Wiberg–Mayer indices in similar orbitals.", "spin_orbit_coupling": "Only degenerate radicals' first-order lowering is counted, from their PBE0 orbitals, or for a free atom from the DFT code's built-in PBE atom."}, "check_against_measurements": "This reaction counts as unchecked, as the check had too few cases like it. On 30 measured exchange enthalpies (nearly all the mean, per ligand, of replacing all of a centre's halides, methyls or hydrides with HF or water), ωB97M-V is off by a mean of 5 kJ/mol (11%), and passes the marks that were set beforehand.", "check_of_the_search": "Of 139 random reactions that were searched again, with 2.5 times the effort and other random starts, 0 of 263 species and 2 of 32 saddles came out over 4 kJ/mol lower. The largest fall in a barrier was 41 kJ/mol (13%). The reaction enthalpies moved by a mean of 0.1 kJ/mol (0.04%). That leaves out 1 whose repeat hadn't ended.", "products_less_reactants": {"enthalpy_at_298_K_kJ_per_mol": {"ωB97M-V": -100.9, "PBE0-D3(BJ)": -97.3, "r²SCAN-D4": -104.0, "ωB97M(2)": -101.1, "CCSD(T)": -101.3}, "agreement": "The 5 values agree on its sign. They span 7 kJ/mol, or 7% of ωB97M-V's.", "its_parts_kJ_per_mol": {"ωB97M-V electronic energy": -106.5, "spin–orbit shift": 0.0, "PBE0-D3(BJ) zero-point energy": 9.4, "heating to 298 K": -3.8}, "PBE0-D3(BJ)_entropy_at_298_K_J_per_mol_K": 44, "ωB97M-V_Gibbs_energy_at_1_bar_kJ_per_mol": {"298 K": -114, "500 K": -123, "700 K": -132}, "D3(BJ)_dispersion's_part_of_PBE0's_value_kJ_per_mol": 12.4}, "barrier": {"path": "One step, in the reactant's spin, in which one molecule of the co-reactant binds to the centre, and passes a hydrogen to the leaving ligand's donor atom. No other mechanism was searched, and one may be faster. Any complex of the two reactants isn't calculated here. Where a Lewis acid meets a base such as NH3 or H2O, the barrier from their complex can be higher by 100 kJ/mol or more.", "no_result": "In 32 tries the learned potential OrbMol-v2 found no saddle point that joins these reactants and products. That doesn't show that there is none."}, "species": [{"species": "Al(NMe2)3", "name": "tris(dimethylamido)aluminium", "formula": "C6H18AlN3", "spin": "singlet", "starts_relaxed": {"by the learned potential": 32, "by DFT, until clearly higher": 1}, "in_PBE0-D3(BJ)": {"bonds_to_the_centre": [{"ligand": "NMe2", "count": 3, "distances_Å": {"Al–N": 1.777}, "bond_order": 0.85, "relaxed_force_constant_N_per_m": 375, "ligand's_intrinsic_charge_e": -0.4}], "angles_degrees": {"N–Al–N": [120]}, "centre's_charge_e": {"intrinsic": 1.19, "Bader": 2.43}, "dipole_moment_D": 0.0, "highest_filled_level_eV": -5.92, "orbital_gap_eV": 5.6, "zero_point_energy_kJ_per_mol": 648.9, "entropy_at_298_K_J_per_mol_K": 486, "strongest_harmonic_infrared_bands_[cm⁻¹,km/mol]": [[1029, 400], [1231, 190], [1321, 187], [2967, 694], [2996, 330]], "atoms_Å": "Al 0.000 0.000 0.000; C 1.503 2.391 -0.331; N 0.896 1.431 0.555; C 1.099 1.763 1.941; H 1.321 2.129 -1.375; H 1.102 3.402 -0.168; H 2.592 2.452 -0.187; H 2.169 1.818 2.192; H 0.647 1.013 2.593; H 0.659 2.738 2.199; C -1.662 -2.085 0.988; N -1.279 -0.697 1.018; C -2.052 0.061 1.967; H -1.052 -2.644 0.276; H -2.716 -2.215 0.698; H -1.541 -2.561 1.972; H -1.926 -0.313 2.994; H -1.758 1.113 1.960; H -3.127 0.018 1.740; C -0.565 -1.472 -2.366; N 0.383 -0.734 -1.573; C 1.678 -0.660 -2.200; H -0.244 -2.512 -2.528; H -0.702 -1.020 -3.359; H -1.543 -1.499 -1.881; H 2.385 -0.112 -1.574; H 2.099 -1.660 -2.377; H 1.634 -0.153 -3.176"}}, {"species": "HF", "name": "hydrogen fluoride", "formula": "HF", "smiles": "F", "spin": "singlet"}, {"species": "AlF(NMe2)2", "name": "bis(dimethylamido)fluoroaluminium", "formula": "C4H12AlFN2", "spin": "singlet", "starts_relaxed": {"by the learned potential": 32, "by DFT, until clearly higher": 1}, "in_PBE0-D3(BJ)": {"bonds_to_the_centre": [{"ligand": "F", "count": 1, "distances_Å": {"Al–F": 1.656}, "bond_order": 0.64, "relaxed_force_constant_N_per_m": 435, "ligand's_intrinsic_charge_e": -0.61}, {"ligand": "NMe2", "count": 2, "distances_Å": {"Al–N": 1.764}, "bond_order": 0.87, "relaxed_force_constant_N_per_m": 398, "ligand's_intrinsic_charge_e": -0.39}], "angles_degrees": {"F–Al–N": [116, 117], "N–Al–N": [127]}, "centre's_charge_e": {"intrinsic": 1.39, "Bader": 2.47}, "dipole_moment_D": 1.98, "highest_filled_level_eV": -6.17, "orbital_gap_eV": 5.72, "zero_point_energy_kJ_per_mol": 440.1, "entropy_at_298_K_J_per_mol_K": 433, "strongest_harmonic_infrared_bands_[cm⁻¹,km/mol]": [[842, 114], [1034, 272], [1225, 148], [2980, 394], [3013, 189]], "atoms_Å": "Al 0.000 0.000 0.000; F -0.986 0.568 -1.204; C -0.144 -0.732 2.767; N -0.789 -0.475 1.505; C -2.224 -0.631 1.585; H 0.928 -0.537 2.714; H -0.280 -1.773 3.094; H -0.553 -0.089 3.559; H -2.657 0.041 2.338; H -2.694 -0.402 0.627; H -2.504 -1.656 1.863; C 2.733 -0.765 0.397; N 1.726 -0.067 -0.360; C 2.279 0.599 -1.518; H 3.480 -0.079 0.819; H 2.293 -1.327 1.223; H 3.274 -1.485 -0.233; H 3.020 1.357 -1.232; H 1.495 1.095 -2.093; H 2.782 -0.114 -2.185"}}, {"species": "HNMe2", "name": "dimethylamine", "formula": "C2H7N", "smiles": "CNC", "spin": "singlet"}], "run_times": ["search over shapes, conformers and spins, with the learned potential OrbMol-v2, 4 runs (2 to 28 atoms): 10 to 255 s each on 4 vCPUs (AMD EPYC).", "PBE0-D3(BJ) relaxations and vibrations, in the DFT code (28 atoms): 111 s on 16 vCPUs (AMD EPYC).", "single points in four functionals, with PBE0's charges and bond orders, in the DFT code (28 atoms): 92 s on 16 vCPUs (AMD EPYC).", "PBE0-D3(BJ) relaxations and vibrations, in the DFT code, 2 runs (2 to 10 atoms): 4 to 17 s each on 4 vCPUs (AMD EPYC).", "single points in four functionals, with PBE0's charges and bond orders, in the DFT code, 2 runs (2 to 10 atoms): 9 to 28 s each on 4 vCPUs (AMD EPYC).", "PBE0-D3(BJ) relaxations and vibrations, in the DFT code (20 atoms): 120 s on 8 vCPUs (AMD EPYC).", "single points in four functionals, with PBE0's charges and bond orders, in the DFT code (20 atoms): 69 s on 8 vCPUs (AMD EPYC).", "CCSD(T) in a triple-zeta basis, and MP2 in a quadruple-zeta one, in the DFT code (28 atoms): 30 s on one H200.", "CCSD(T) in a triple-zeta basis, and MP2 in a quadruple-zeta one, in the DFT code (2 atoms): 3 s on 4 vCPUs (AMD EPYC).", "CCSD(T) in a triple-zeta basis, and MP2 in a quadruple-zeta one, in the DFT code (20 atoms): 297 s on 16 vCPUs (AMD EPYC).", "CCSD(T) in a triple-zeta basis, and MP2 in a quadruple-zeta one, in the DFT code (10 atoms): 11 s on 8 vCPUs (AMD EPYC).", "search for the saddle point, with the learned potential OrbMol-v2 (30 atoms): 1,292 s on 4 vCPUs (AMD EPYC)."]}